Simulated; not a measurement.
{"formula": "Co5Ir", "space_group": "C2/m", "property": "electric field gradients and quadrupole couplings", "method": {"name": "r²SCAN", "program": "dft", "known_error": "These runs use the DFT code's usual PAW data, as the ground state did."}, "notes": ["The gradients are for atoms at rest. Vzz is the tensor's principal value of largest size. A coupling is the size of eQVzz/h, for the isotope's tabulated quadrupole moment Q (Stone, IAEA, INDC(NDS)-0833, 2021). A site's number counts its element's sites in the structure's order.", "Spin–orbit coupling is left out, which can move the gradients at and beside Ir. In our tests it moved some heavy elements' by next to nothing, and Bi's in Bi₂Se₃ by over half.", "The gradients are those of the magnetic state, whose order, uneven filling of the orbitals or slight distortion can give a site a gradient or an asymmetry that the structure's symmetry forbids. Where it makes a site's atoms differ, the largest is given. An NQR line leaves out the hyperfine field of that order, which would split it.", "The remaining notes are on the crystal's structure and ground state.", "The magnetic orders were compared without spin–orbit coupling, which is strong on Ir, and can change which is lowest.", "r²SCAN can give a metal moments that are too large, or that the real one lacks, and can choose the wrong order."], "caution": "Some of these results are doubtful; see the notes after them.", "structure": {"cell": {"a": 8.022, "b": 3.597, "c": 5.095, "beta": 108.16}, "sites": [["Co", "2a", 0, 0, 0], ["Co", "4i", 0.3308, 0, 0.159], ["Co", "4i", 0.3339, 0, 0.6748], ["Ir", "2c", 0, 0, 0.5]], "relaxed_in": "r²SCAN", "starting_structure": "a calculated one from the Alexandria database"}, "values": {"sites": {"Co1": {"Vzz_1e21_V_per_m2": -1.97, "asymmetry": 0.9, "isotope": "59Co", "quadrupole_coupling_size_MHz": 20.0, "highest_NQR_line_MHz": 3.92}, "Co2": {"Vzz_1e21_V_per_m2": 0.47, "asymmetry": 0.38, "isotope": "59Co", "quadrupole_coupling_size_MHz": 4.72, "highest_NQR_line_MHz": 0.998}, "Co3": {"Vzz_1e21_V_per_m2": -1.0, "asymmetry": 0.98, "isotope": "59Co", "quadrupole_coupling_size_MHz": 10.2, "highest_NQR_line_MHz": 1.95}, "Ir": {"Vzz_1e21_V_per_m2": -3.36, "asymmetry": 0.24, "Vzz_axis": "at 25° to its shortest bond (to Co)", "isotope": "191Ir", "quadrupole_coupling_size_MHz": 66.4, "highest_NQR_line_MHz": 33.5}}}, "ground_state": {"method": "r²SCAN", "program": "dft", "energy_above_hull_meV_per_atom": null, "magnetic_order": "ferromagnetic"}, "notes_on_the_results": {"notes": ["By Löwdin's projections in the DFT code, Ir's d orbitals hold 8.16 electrons, and dxy + dx²−y² − (dxz + dyz)/2 − dz² is +0.02, with z along the axis of Vzz. These counts move charge from anions to cations, so they compare only between sites with like neighbours, and to about 0.03 electron. A positive imbalance makes Vzz more positive, but uneven p orbitals, which aren't counted, often outweigh it.", "The gradient at Ir is less sure than the known error says.", "At Co1, Co2 and Co3, a coarser mesh of k-points may change the gradient by up to a quarter, or by 0.04 × 10²¹ V/m² where it is small.", "Where the asymmetry is near 1, Vzz's sign and axis say little.", "The remaining notes are on the crystal's structure and ground state.", "We don't give the energy above the hull, which is in doubt."]}, "run_times": {"this_property": ["r²SCAN single point with electric field gradients (6 atoms, 6,480 k-points, spin-polarised): 1.9 min on 16 vCPUs (Intel Xeon).", "r²SCAN single point with electric field gradients on a coarser k-mesh as a check (6 atoms, 2,800 k-points, spin-polarised): 1.9 min on 16 vCPUs (Intel Xeon).", "r²SCAN single point (6 atoms, 1,280 k-points, spin-polarised): 50 s on 16 vCPUs (AMD EPYC).", "Together these used 74 vCPU-minutes."]}}